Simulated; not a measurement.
{"formula": "BaCaSn2O6", "space_group": "Pmn2_1", "property": "surface energy and band edges", "of": {"face": "(0 1 0)", "termination": "2 O, with BaSn2O at 1.19 Å beneath it as cut"}, "method": {"name": "r²SCAN on a slab, with HSE06 for the band edges that are marked so", "program": "dft", "known_error": "In our tests on ten faces, ionisation energies were on average 0.4 eV off in HSE06 and 0.8 in r²SCAN, and up to 1.1 and 1.7 too low (MgO), and seven faces' affinities 0.3 and 0.4 eV off on average, and up to 0.9 and 1.2; the surface energy is untested."}, "notes": ["The band edges are the crystal's own, and leave out the face's states in the gap.", "The cut breaks 13.0 Ba–O (2.85 Å) and 8.7 Sn–O (2.06 Å) bonds per nm², for the two new faces together.", "The slab is bare and stoichiometric. A learned potential (PET-OMat) chose its cut and starting positions, from which r²SCAN relaxed it, with its middle held. A reconstruction may have been missed.", "The values leave out spin–orbit coupling.", "The remaining notes are on the crystal's structure and ground state.", "The gap of an oxide of Zn, Cd, In or tetravalent Sn in r²SCAN is often half the real one."], "values": {"surface_energy_J_per_m2": 1.29, "ionisation_energy_eV": 6.17, "electron_affinity_eV": 3.74, "ionisation_energy_hse06_eV": 6.91, "electron_affinity_hse06_eV": 3.57, "gap_at_face_eV": 1.9, "filled_surface_states_above_valence_top_eV": 0.36, "empty_surface_states_below_conduction_bottom_eV": 0.18, "tensile_surface_stress_averaged_over_directions_N_per_m": 1.4, "outer_atoms_move_out_from_slab_middle_A": {"O": -0.3}}, "structure": {"cell": {"a": 8.077, "b": 5.786, "c": 5.717}, "sites": [["Ba", "2a", 0, 0.2429, 0], ["Ca", "2a", 0, 0.702, 0.4816], ["Sn", "4b", 0.2489, 0.7552, 0.998], ["O", "2a", 0, 0.2803, 0.5459], ["O", "2a", 0, 0.7591, 0.9039], ["O", "4b", 0.2039, 0.9614, 0.2895], ["O", "4b", 0.2177, 0.4923, 0.2402]], "relaxed_in": "r²SCAN", "starting_structure": "a calculated one from the Open Quantum Materials Database", "slab": {"atoms": 60, "thickness_A": 17.4, "surface_cell": {"a": 5.72, "b": 8.08, "gamma": 90.0}}}, "ground_state": {"method": "r²SCAN", "program": "dft", "energy_above_hull_meV_per_atom": 46, "magnetic_order": "none"}, "run_times": {"this_property": ["The learned potential PET-OMat, first guess at the structure, which DFT may not use (20 atoms): 15 s on 4 vCPUs (AMD EPYC).", "The learned potential PET-OMat, screening and relaxations of candidate slabs, 4 runs (at most 128 atoms): from 2.0 min (1 face) to 9.6 min (12 faces) on 16 vCPUs (AMD EPYC), summing to 17 min.", "r²SCAN relaxation in a fixed cell, 4 runs (cell with vacuum): from 15 s (40 atoms, 9 k-points, 6 steps) to 79 s (60 atoms, 9 k-points, 5 steps) on 16 vCPUs, summing to 2.6 min.", "r²SCAN single point, 6 runs: from 16 s (20 atoms, 60 k-points) to 1.7 min (40 atoms, 6 k-points, cell with vacuum) on 4 vCPUs (Intel Xeon), summing to 4.0 min.", "r²SCAN single point, 12 runs: from 9 s (40 atoms, 9 k-points, cell with vacuum) to 5.5 min (100 atoms, 49 k-points, cell with vacuum) on 16 vCPUs, summing to 16 min.", "r²SCAN single point with band energies, 2 runs (60 atoms, cell with vacuum): 48 s (12 k-points, bands at 22 k-points) and 2.3 min (16 k-points, bands at 38 k-points) on 16 vCPUs.", "r²SCAN single point with band energies, 2 runs (20 atoms, bands at 1 k-point): 21 s (32 k-points) and 23 s (36 k-points) on 4 vCPUs (Intel Xeon).", "HSE06 single point with band energies (20 atoms, 32 k-points, bands at 1 k-point): 47 s on 16 vCPUs (AMD EPYC).", "HSE06 single point, 2 runs (40 atoms, cell with vacuum): 1.9 min (6 k-points) and 3.2 min (9 k-points) on 16 vCPUs (Intel Xeon).", "Together these used 12 vCPU-hours.", "These runs were for 5 cuts of its faces together."]}}